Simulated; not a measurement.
{"material": "amorphous SiO₂/largely crystalline HfO₂ with an oxide layer of 50% Ca and 50% Dy", "family": "dipole layers between amorphous silica and largely crystalline hafnia", "design": {"dopant": "Ca", "codopant": "Dy", "share": 50}, "added_cations_1e14_per_cm2": {"Ca": 3.63, "Dy": 3.63}, "method": "Learned potentials made this structure. NEP89 quenched the two films, and PET-MAD relaxed them, and then, with every mass set to 25 u, melted the middle of the stack at 5000 K, held it at 3200 K for 4.5 ps, cooled it to 1400 K in 9 ps and then to 100 K, and relaxed it. r²SCAN in our DFT code at 500 eV (PAW, Γ point, dipole correction) then relaxed it for up to 12 steps, towards 0.12 eV/Å. Atoms tagged 0 stayed where the potentials put them, and those tagged 2 moved as one body. The undoped stacks' and crystalline oxides' values were calculated beforehand in our DFT code, with the same PAW files. A threshold shift is the vacuum step of a blank, which is the same stack with a layer of HfO₂, less this stack's. The learned potential is poor for open 4f shells, so it melted Y in place of Dy, and only the DFT relaxation tells the two apart. There Dy is trivalent, with its 4f electrons held in the core, so their levels are left out of the gap.", "check_against_measurements": "This method missed its check: for six elements, differences between mean shifts were 0.32 V off, where 0.25 was allowed and predicting no change gives 0.44. That supports a large change's direction, and not its size. The other quantities are unchecked. No measured shift was compared for Ca. Measured with Dy alone, in other stacks: about −0.25 V from a 1 nm cap, of which an unknown share reached the interface (Van Elshocht et al., Journal of Vacuum Science and Technology B 27, 209, 2009).", "limits": "There is no silicon channel, gate metal or fixed charge, and the layer was put at the interface by hand. The potentials have no explicit long-range electrostatics. PET-MAD's energies favour large dipoles more than r²SCAN's do, so it probably exaggerates differences between layers. The slab's free faces can set its gap. The melt's height is fixed by an assumed volume for each oxide, which the added thickness mostly repeats.", "note": "This is one small glass. Its step scatters from glass to glass by 0.6 to 1.2 V, depending on the layer, so only the mean of many is a prediction. A state's shares are as our DFT code divides it among the atoms, and another division would give other shares.", "caution": "Some of these results are doubtful; see the notes after them.", "zero_of_the_shifts": "The blank only adds HfO₂ to HfO₂, which should shift nothing, yet its vacuum step lies 0.26 ± 0.05 V from that of the stack with no layer, for an unknown cause. So the zero of these shifts is unsure by about that much, and those from the blank were mostly more negative than the measured ones.", "threshold_shift_of_all_cells_V": {"mean": -0.68, "standard_error": 0.082, "cells": 128, "mean_from_the_stack_with_no_layer": -0.415}, "r2SCAN": {"vacuum_step_hafnia_less_silica_eV": -0.32, "slab_gap_eV": 4.299, "highest_filled_state_shares": {"O": 0.95, "Si": 0.0, "Hf": 0.04, "Ca": 0.0, "Dy": 0.0}, "lowest_empty_state_shares": {"O": 0.61, "Si": 0.35, "Hf": 0.01, "Ca": 0.02, "Dy": 0.01}, "threshold_shift_V": -0.646, "largest_force_left_eV_per_angstrom": 0.08, "dopants": {"Ca": {"effective_coordination_number": 4.62, "oxygen_bond_angstrom": 2.307, "share_of_its_oxygens_on_Si": 0.67, "share_of_its_oxygens_on_Hf": 0.39}, "Dy": {"effective_coordination_number": 5.7, "oxygen_bond_angstrom": 2.275, "share_of_its_oxygens_on_Si": 0.43, "share_of_its_oxygens_on_Hf": 0.71}}, "Si_O_Si_bridges": 41, "oxygens_on_one_Si": 14, "O_O_bonds": 0}, "HSE06_on_that_structure": {"vacuum_step_hafnia_less_silica_eV": -0.386, "slab_gap_eV": 5.276}, "structure_from_the_learned_potentials": {"cell_angstrom": [10.5, 10.5, 29.0], "elements": "O Si Si Si O O O Si O O O O O O O Si O O Si Si O O Si O O Si O O Si O Si O Si O Si O O O Si O O O O O Si Si O O O Si O O O O Si O O Si O O O O O Si O Si O Si Si Si O O O O Hf O O O Hf Hf O Hf O Hf Hf O O Hf O O O O Hf O O O O Hf Hf O O O Hf O O Hf O O O O Hf O Hf Hf O O Hf Hf Hf O O O O O O O O O Hf O O Hf Hf Hf Hf O O O O Hf O O O O Ca O O Ca O O Dy O Ca Dy Dy O Ca O O O O Dy", "tags": "000101011001010100111011011100010111100000010000100101010111101011000101121212111112222212121112122222221121222112121211212212111121221211222111111111111111111111", "positions_angstrom": [[7.743, 0.365, 5.771], [9.655, 6.299, 8.39], [7.18, 1.645, 6.646], [10.065, 7.108, 11.252], [1.966, 5.513, 5.973], [2.851, 3.854, 9.972], [10.245, 7.582, 7.605], [1.94, 9.01, 10.508], [1.237, 10.355, 11.06], [6.762, 8.245, 5.576], [7.498, 1.3, 8.224], [9.443, 0.831, 10.572], [8.402, 5.485, 7.739], [6.444, 7.266, 11.965], [0.429, 5.288, 8.311], [7.363, 1.171, 14.22], [3.124, 0.401, 6.997], [3.268, 7.054, 7.735], [0.995, 7.046, 14.805], [6.9, 4.208, 14.8], [10.153, 5.637, 12.078], [9.973, 4.476, 6.019], [5.313, 6.253, 11.433], [5.871, 4.74, 11.425], [5.882, 6.712, 7.564], [0.439, 4.669, 13.178], [9.243, 8.065, 12.195], [7.152, 10.23, 10.354], [1.796, 0.036, 7.867], [5.55, 1.588, 6.447], [4.544, 6.226, 8.322], [0.947, 7.722, 10.627], [3.195, 3.532, 8.414], [9.235, 6.613, 9.91], [2.3, 3.175, 11.41], [7.779, 0.409, 12.824], [1.851, 4.305, 12.484], [1.057, 1.199, 8.762], [6.973, 10.341, 8.773], [4.412, 6.795, 5.437], [4.245, 4.676, 7.94], [9.366, 8.758, 5.585], [4.045, 2.17, 8.522], [7.832, 3.926, 16.088], [7.913, 9.271, 6.166], [8.308, 4.665, 6.342], [7.144, 5.593, 5.538], [2.264, 9.379, 8.913], [7.518, 5.368, 13.884], [2.872, 6.86, 6.158], [5.365, 10.351, 8.415], [4.728, 6.522, 9.895], [7.734, 9.245, 7.814], [3.179, 8.744, 11.539], [6.051, 6.814, 5.952], [0.867, 2.49, 11.018], [7.751, 3.126, 6.316], [7.97, 0.852, 11.239], [10.059, 7.754, 15.01], [5.348, 4.447, 15.248], [1.767, 7.578, 13.443], [1.903, 3.441, 7.402], [0.78, 5.428, 14.586], [0.908, 4.65, 6.879], [4.036, 6.472, 12.492], [3.291, 7.86, 12.924], [0.64, 10.018, 6.896], [0.274, 8.526, 6.405], [4.538, 0.976, 7.565], [0.511, 1.091, 10.326], [1.712, 7.989, 5.767], [7.342, 2.305, 11.093], [5.972, 5.794, 17.768], [2.251, 5.901, 21.742], [10.002, 2.424, 19.461], [10.224, 2.406, 21.535], [4.051, 8.346, 17.339], [2.252, 9.402, 21.745], [4.677, 2.322, 19.401], [4.772, 5.88, 19.445], [6.056, 0.496, 14.944], [9.893, 6.004, 19.429], [8.762, 9.67, 17.711], [3.718, 9.4, 23.142], [6.382, 0.657, 22.04], [7.497, 2.408, 21.743], [4.97, 5.906, 21.558], [6.382, 7.655, 22.04], [0.881, 5.879, 18.048], [5.013, 0.654, 23.515], [3.294, 2.649, 17.724], [7.828, 4.157, 23.559], [10.103, 9.448, 19.374], [6.128, 4.165, 19.836], [8.848, 4.157, 19.662], [7.495, 9.407, 21.745], [3.527, 7.632, 19.644], [3.718, 2.4, 23.142], [8.974, 2.405, 23.123], [10.267, 7.656, 23.49], [7.826, 0.658, 23.558], [10.223, 5.904, 21.535], [3.717, 5.9, 23.14], [4.969, 9.406, 21.559], [0.882, 7.717, 19.842], [2.018, 0.903, 17.617], [2.57, 7.65, 23.558], [2.1, 7.206, 15.988], [2.57, 4.15, 23.558], [5.013, 7.652, 23.515], [1.138, 0.65, 22.023], [8.578, 5.851, 17.86], [2.138, 7.56, 18.079], [1.138, 4.15, 22.02], [3.626, 0.5, 19.168], [2.569, 0.65, 23.563], [7.442, 4.187, 18.159], [8.974, 5.904, 23.122], [2.116, 4.229, 18.424], [0.862, 4.115, 19.977], [10.268, 4.152, 23.491], [4.114, 8.488, 14.214], [10.265, 0.655, 23.491], [5.013, 4.154, 23.516], [6.091, 7.658, 19.781], [4.97, 2.407, 21.559], [6.102, 0.658, 19.917], [8.647, 2.335, 17.868], [4.749, 9.297, 19.342], [3.606, 4.116, 19.795], [2.252, 2.399, 21.744], [4.928, 9.492, 15.825], [1.137, 7.651, 22.02], [8.974, 9.405, 23.123], [7.455, 0.706, 18.347], [7.497, 5.906, 21.743], [6.043, 2.336, 17.872], [8.905, 7.788, 19.524], [7.828, 7.655, 23.557], [6.382, 4.156, 22.041], [10.223, 9.405, 21.535], [6.076, 9.748, 17.736], [0.895, 0.788, 19.638], [8.846, 0.651, 19.803], [4.699, 2.288, 15.89], [3.557, 0.366, 16.316], [6.932, 2.751, 13.957], [10.087, 9.804, 15.85], [1.123, 9.386, 17.81], [0.73, 2.822, 17.794], [7.384, 7.693, 17.864], [9.956, 3.473, 13.621], [8.059, 4.246, 11.935], [7.734, 7.518, 13.613], [9.889, 2.736, 15.79], [8.618, 1.036, 15.22], [5.187, 2.766, 10.769], [0.845, 1.08, 16.012], [6.359, 7.846, 15.669], [3.406, 5.735, 17.806], [3.462, 2.259, 11.95], [4.558, 6.391, 15.988]]}, "structure_after_r2SCAN": {"cell_angstrom": [10.5, 10.5, 29.0], "elements": "O Si Si Si O O O Si O O O O O O O Si O O Si Si O O Si O O Si O O Si O Si O Si O Si O O O Si O O O O O Si Si O O O Si O O O O Si O O Si O O O O O Si O Si O Si Si Si O O O O Hf O O O Hf Hf O Hf O Hf Hf O O Hf O O O O Hf O O O O Hf Hf O O O Hf O O Hf O O O O Hf O Hf Hf O O Hf Hf Hf O O O O O O O O O Hf O O Hf Hf Hf Hf O O O O Hf O O O O Ca O O Ca O O Dy O Ca Dy Dy O Ca O O O O Dy", "tags": "000101011001010100111011011100010111100000010000100101010111101011000101121212111112222212121112122222221121222112121211212212111121221211222111111111111111111111", "positions_angstrom": [[7.743, 0.365, 5.771], [9.655, 6.299, 8.39], [7.18, 1.645, 6.646], [10.099, 7.263, 11.135], [1.966, 5.513, 5.973], [2.892, 3.867, 9.969], [10.245, 7.582, 7.605], [1.973, 9.025, 10.468], [1.275, 10.35, 11.076], [6.762, 8.245, 5.576], [7.498, 1.3, 8.224], [9.515, 0.915, 10.478], [8.402, 5.485, 7.739], [6.425, 7.518, 11.748], [0.429, 5.288, 8.311], [7.429, 1.496, 14.003], [3.124, 0.401, 6.997], [3.268, 7.054, 7.735], [1.024, 7.233, 14.579], [6.998, 4.539, 14.428], [10.226, 5.851, 11.985], [9.973, 4.476, 6.019], [5.379, 6.374, 11.358], [6.004, 4.892, 11.315], [5.882, 6.712, 7.564], [0.483, 4.859, 13.041], [9.312, 8.346, 11.949], [7.204, 10.292, 10.346], [1.796, 0.036, 7.867], [5.55, 1.588, 6.447], [4.544, 6.226, 8.322], [0.997, 7.736, 10.474], [3.195, 3.532, 8.414], [9.204, 6.638, 9.883], [2.386, 3.252, 11.442], [7.938, 0.624, 12.71], [1.906, 4.463, 12.402], [1.057, 1.199, 8.762], [6.973, 10.341, 8.773], [4.412, 6.795, 5.437], [4.245, 4.676, 7.94], [9.366, 8.758, 5.585], [4.045, 2.17, 8.522], [7.947, 4.305, 15.695], [7.913, 9.271, 6.166], [8.308, 4.665, 6.342], [7.144, 5.593, 5.538], [2.264, 9.379, 8.913], [7.655, 5.667, 13.5], [2.872, 6.86, 6.158], [5.365, 10.351, 8.415], [4.668, 6.556, 9.876], [7.734, 9.245, 7.814], [3.288, 8.767, 11.371], [6.051, 6.814, 5.952], [1.008, 2.467, 11.069], [7.751, 3.126, 6.316], [8.045, 0.981, 11.113], [10.117, 7.986, 14.74], [5.453, 4.799, 14.841], [1.794, 7.624, 13.164], [1.903, 3.441, 7.402], [0.776, 5.584, 14.481], [0.908, 4.65, 6.879], [4.149, 6.534, 12.489], [3.348, 7.933, 12.77], [0.64, 10.018, 6.896], [0.274, 8.526, 6.405], [4.538, 0.976, 7.565], [0.591, 1.108, 10.339], [1.712, 7.989, 5.767], [7.425, 2.425, 10.886], [6.114, 6.202, 17.312], [2.421, 6.31, 21.266], [10.139, 2.832, 19.023], [10.394, 2.815, 21.06], [4.172, 8.727, 16.965], [2.422, 9.811, 21.269], [4.827, 2.701, 18.912], [4.918, 6.28, 18.988], [6.042, 0.877, 14.56], [10.031, 6.395, 18.978], [8.89, 10.026, 17.255], [3.887, 9.809, 22.666], [6.552, 1.066, 21.565], [7.667, 2.817, 21.267], [5.139, 6.315, 21.082], [6.552, 8.064, 21.565], [1.022, 6.269, 17.627], [5.182, 1.063, 23.039], [3.405, 3.019, 17.251], [7.998, 4.566, 23.083], [10.224, 9.839, 18.912], [6.273, 4.565, 19.374], [8.99, 4.569, 19.237], [7.664, 9.816, 21.27], [3.671, 8.02, 19.251], [3.887, 2.809, 22.667], [9.144, 2.814, 22.647], [10.436, 8.065, 23.014], [7.996, 1.067, 23.082], [10.393, 6.314, 21.06], [3.886, 6.309, 22.664], [5.139, 9.815, 21.083], [1.024, 8.123, 19.395], [2.11, 1.278, 17.19], [2.739, 8.059, 23.083], [2.198, 7.52, 15.644], [2.739, 4.56, 23.082], [5.183, 8.061, 23.04], [1.308, 1.06, 21.548], [8.724, 6.245, 17.411], [2.272, 7.951, 17.694], [1.307, 4.559, 21.545], [3.774, 0.884, 18.703], [2.739, 1.059, 23.088], [7.574, 4.603, 17.737], [9.144, 6.313, 22.647], [2.267, 4.618, 17.965], [1.019, 4.503, 19.512], [10.438, 4.561, 23.015], [4.13, 8.664, 13.999], [10.435, 1.064, 23.015], [5.183, 4.563, 23.041], [6.25, 8.066, 19.306], [5.14, 2.816, 21.084], [6.269, 1.066, 19.426], [8.764, 2.776, 17.477], [4.894, 9.684, 18.903], [3.758, 4.498, 19.32], [2.422, 2.808, 21.269], [4.994, 9.858, 15.468], [1.307, 8.06, 21.545], [9.143, 9.814, 22.647], [7.602, 1.103, 17.831], [7.666, 6.315, 21.268], [6.154, 2.726, 17.37], [9.048, 8.18, 19.081], [7.997, 8.064, 23.082], [6.552, 4.565, 21.566], [10.392, 9.814, 21.06], [6.194, 10.144, 17.26], [1.046, 1.188, 19.175], [8.991, 1.039, 19.306], [4.687, 2.66, 15.369], [3.608, 0.713, 15.875], [7.04, 3.061, 13.615], [10.208, 10.121, 15.399], [1.242, 9.761, 17.358], [0.853, 3.215, 17.349], [7.536, 8.088, 17.422], [9.969, 3.658, 13.338], [8.215, 4.41, 11.654], [7.769, 7.812, 13.355], [9.975, 3.085, 15.519], [8.579, 1.38, 15.113], [5.267, 2.917, 10.768], [0.91, 1.417, 15.601], [6.481, 8.215, 15.251], [3.547, 6.14, 17.381], [3.591, 2.446, 12.061], [4.687, 6.755, 15.565]]}, "notes_on_the_results": {"known_limit": "Where our DFT code holds a lanthanide's 4f shell in the core, it uses pslibrary's PAW files with an added f projector. That projector was set by agreement with VASP, so a repeat in VASP isn't wholly independent. "}, "run_times": ["melt and quench of 2 cells with the learned potential PET-MAD, 64 runs (162 atoms): 2,986 to 5,353 s each on 4 vCPUs (AMD EPYC, Intel Xeon).", "r²SCAN relaxation in our DFT code, 128 runs (162 atoms): 137 to 1,012 s each on 16 vCPUs (AMD EPYC, Intel Xeon).", "HSE06 single point in our DFT code, 4 runs (162 atoms): 480 to 729 s each on 16 vCPUs (AMD EPYC)."]}